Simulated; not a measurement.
{"what": "Modifying a surface, as before an etch: added N, on bare Rh(100)", "coverage": "12 N atoms in the cell, which is 10.5 per nm², or 3/4 for each (1×1) cell of the unreconstructed face", "series": "The coverage changes, through 1, 4, 8, 12 and 16 in the cell.", "method": "Plane-wave PAW DFT in our DFT code, with a smooth cutoff centred on 570 eV, a Γ-centred 3×3 mesh, a dipole correction, and Gaussian smearing of 0.2 eV, extrapolated to zero. Slabs and gases were relaxed in r²SCAN+rVV10. RPBE and rev-vdW-DF2 are single points on the r²SCAN+rVV10 structures and lattice, and of those only rev-vdW-DF2 has dispersion. The cell keeps the untreated lattice, so a modified layer can be strained. Energies have no zero-point, thermal or spin–orbit terms, and none is a barrier. Each slab's energy had a search for lower electronic states, spin-polarised ones included. Each gas is the lowest of a few shapes, in each functional's own lowest spin, which needn't be the measured ground state.", "starting_surface": "Rh₈₀, over 114.8 Å². The slab was cut from the bulk crystal, with 5 atomic layers. The lowest 2 are held at the bulk's places.", "search": "Basin hopping with short anneals, on the learned potentials PET-MAD-XS and PET-MAD-S (1.6), which have no spin, tried 17,955 structures, with the added atoms on the surface, in its bonds and beneath it. From the lowest, 200 more were tried on another learned potential. In at least one round the lowest there didn't count, as part of its layer had come off or stood too high. The lowest structures on like materials, at a lower coverage (repeated at other sites) and with other added elements were also tried here, first on a learned potential. The surface's own atoms could move, but none was added or lost. A structure didn't count if a molecule had come off, if two like added atoms had bonded, if one lay among the held atoms, or if it stood over 6 Å above the starting top. DFT calculated 19 of them and relaxed 7, with PET-MAD-S choosing the optimiser's steps. DFT ranked them without spin, apart from the few that had a search for lower states, and then tried 16 of the others again with spin. The lowest in this cell needn't be the real surface's form, nor one that it can reach.", "known_errors": "This kind's check against measurements passed for structures, and missed for energies and levels. In r²SCAN+rVV10, 25 bond lengths of adatoms on metals, Si and Ge were off by a mean 1.3% (0.03 Å), and the commonest site was right in all 30 layers, though for I on Ni(100) the lowest structure was a rebuilt one, and not the measured overlayer. It overbound H, O, Cl and I on metals by a mean 12% of the bond to the free atom (0.41 eV in 14 cases, against a mark of 8%), and by 28% in the four with a halogen. On those 14, rev-vdW-DF2 erred by 12% and RPBE by 5%. They take the lowest calculated coverage, which can be below the measured one. In r²SCAN+rVV10, eight changes of a work function, ionisation energy or electron affinity were off by a mean 38% (0.51 eV, against a mark of 25%), and 11 of 12 measured signs were right. The largest error was 87% (2.6 eV), for O on diamond, where the search found a rebuilt layer that the real surface needn't have. Against nine measured enthalpies of reactions among main-group gases, the bare electronic energies were off by a mean 2% (0.16 eV) in r²SCAN+rVV10, 8% in RPBE, 5% in rev-vdW-DF2 and 2% in HSE06. Against four of tungsten's fluorides, which also lack spin–orbit coupling, r²SCAN+rVV10 overbound by a mean 7% (0.9 eV). Removal energies haven't been checked against measurements, and aren't etch rates. They can jump by several eV between coverages, with how well the hole heals. Of about 1,600 whose remaining atoms another calculation also reached, a fifth were over 10% lower with the rest in its lowest known form. RPBE's removal energies can be far below the others'. In one test each on Si, TiN and HfO₂, relaxing the slabs in RPBE at its own volume raised them by 1, 5 and 19% (up to 0.65 eV), which closed under a fifth of that difference. A second search, twice as hard and from another seed, ended over 0.05 eV a cell above or below the first in 3 of 78 plain overlayers, and in 33 of 76 rebuilt layers. Those 33 differed by a median 3% of the mean reaction energy (0.04 eV), and four by over 10%. On the same structures and one k-point, VASP differed from our DFT code by a mean 0.7% in both 173 reaction energies (0.01 eV) and 100 removal energies (0.03 eV). Lower structures can still have been missed. A rebuilt layer's shift of levels depends on the structure that its search ended in, which all the methods share. In 76 such layers a second search moved it by a mean 22% (0.24 eV) in r²SCAN+rVV10, and by up to 2 eV, with a change of sign. It moved 78 plain overlayers' shifts by a mean 4%, and seven of those by 0.05 to 0.5 eV.", "doubts": ["Some of these results are doubtful; see the notes after them."], "lowest_structure_in_r²SCAN+rVV10": "Back bonds broken in the cell: 8. Added atoms that lie beneath a neighbour: 2. New bonds among the surface's own atoms: 4 Rh–Rh.", "reaction_energies_eV (negative is downhill)": [{"reaction": "1/2 N₂(g) → N(surface)", "mean_from_the_starting_surface": {"r²SCAN+rVV10": -0.2, "RPBE": 0.34, "rev-vdW-DF2": -0.08}, "methods_on_its_sign": "they disagree, though the two with dispersion agree", "mean_from_8_to_12_in_the_cell": {"r²SCAN+rVV10": 0.74, "RPBE": 1.18, "rev-vdW-DF2": 0.86}}, {"reaction": "N(g) → N(surface)", "mean_from_the_starting_surface": {"r²SCAN+rVV10": -4.99, "RPBE": -4.71, "rev-vdW-DF2": -5.23}, "methods_on_its_sign": "they agree"}, {"reaction": "NH₃(g) → N(surface) + 3/2 H₂(g)", "mean_from_the_starting_surface": {"r²SCAN+rVV10": 0.8, "RPBE": 1.15, "rev-vdW-DF2": 0.77}, "methods_on_its_sign": "they agree"}], "taking_off_an_atom": {"about": "The energy to take one atom of the surface into the gas, alone or with ligands from within 5 Å. PET-MAD-S ranked up to 12 unlike atoms that have enough within that reach, mostly with only their own and the nearest others, and DFT relaxed what the easiest of those left behind. That had no further search, so each value is an upper bound on its reaction's energy in this cell. A lone atom was taken from a modified site. Bonds and moves are net changes, since a like atom can drop into the hole. Only these products were tried.", "from_this_surface": [{"leaves_as": "Rh(g)", "its_unpaired_electrons_in_r²SCAN+rVV10": 3, "energy_eV": {"r²SCAN+rVV10": 6.82, "RPBE": 5.63, "rev-vdW-DF2": 7.03}, "methods_on_the_sign": "they agree", "bonds_cut": {"Rh–Rh": 6, "Rh–N": 2}, "atoms_tried": 8, "largest_move_of_the_rest_Å": 0.24, "doubts": ["Some of these results are doubtful; see the notes after them."], "notes_on_the_results": {"doubts": ["It's magnetic in r²SCAN+rVV10 (8.1 μB over all atoms) but hardly or not at all in RPBE, so that may be r²SCAN's known excess of magnetism."]}}], "from_the_starting_surface": [{"leaves_as": "Rh(g)", "its_unpaired_electrons_in_r²SCAN+rVV10": 3, "energy_eV": {"r²SCAN+rVV10": 6.48, "RPBE": 5.55, "rev-vdW-DF2": 6.83}, "methods_on_the_sign": "they agree", "bonds_cut": {"Rh–Rh": 8}, "atoms_tried": 1, "largest_move_of_the_rest_Å": 0.04, "doubts": ["Some of these results are doubtful; see the notes after them."], "notes_on_the_results": {"doubts": ["In r²SCAN+rVV10 the program warned of: unconfirmed nonmagnetic state."]}}]}, "the_modified_layer": {"about": "All in r²SCAN+rVV10, as means over each group. For the surface's own atoms, two numbers are the values before and after the modification. Bonds are judged by distance. A back bond joins two of the starting surface's atoms, other than H and terminal groups, and counts as broken once it's 25% longer or another atom has gone into it. ICOHP (more negative for a stronger covalent bond, and not a bond energy) and the bond order ICOBI come from our DFT code's own, still provisional projection, and compare only between bonds of the same elements. Bader's charges are left out where their basins are in doubt. Löwdin's depend on the projection, and show only trends.", "added_atoms": [{"atoms": "8 N, bonded to 3 Rh", "height_over_those_Å": 0.92, "Bader_charge_e": -0.71, "Löwdin_charge_e": -0.55, "N–Rh": {"length_Å": 1.884, "range_Å": [1.86, 1.94], "ICOHP_eV": -5.09, "ICOBI": 0.77}}, {"atoms": "2 N, bonded to 5 Rh, with at least one of those over 0.6 Å above it", "height_over_those_Å": 0.11, "Bader_charge_e": -0.86, "Löwdin_charge_e": -0.63, "N–Rh": {"length_Å": 1.99, "range_Å": [1.95, 2.05], "ICOHP_eV": -3.58, "ICOBI": 0.48}}, {"atoms": "2 N, bonded to 5 Rh", "height_over_those_Å": 0.19, "Bader_charge_e": -0.91, "Löwdin_charge_e": -0.67, "N–Rh": {"length_Å": 1.986, "range_Å": [1.94, 2.01], "ICOHP_eV": -3.59, "ICOBI": 0.49}}], "lowest_and_highest_added_atom_over_the_starting_top_Å": [-1.15, 1.54], "mean_distance_to_the_nearest_like_added_atom_Å": {"N": 3.21}, "the_surface's_atoms": [{"atoms": "8 Rh, bonded to 1 N of the added atoms", "rise_Å": -0.01, "Bader_charge_e": [0.05, 0.15], "change_of_Löwdin_charge_e": 0.06, "back_bonds_an_atom": {"before": 12.0, "kept": 11.2, "broken": 0.8}, "kept_back_bonds": {"to": "Rh", "length_Å": [2.666, 2.759], "ICOHP_eV": [-1.19, -0.97], "ICOBI": [0.214, 0.183]}}, {"atoms": "15 Rh, bonded to 2 N of the added atoms", "rise_Å": 0.37, "Bader_charge_e": [-0.04, 0.44], "change_of_Löwdin_charge_e": 0.37, "back_bonds_an_atom": {"before": 8.3, "kept": 7.9, "broken": 0.4, "new": {"Rh": 0.4}}, "kept_back_bonds": {"to": "Rh", "length_Å": [2.653, 2.815], "ICOHP_eV": [-1.32, -0.8], "ICOBI": [0.263, 0.178]}}, {"atoms": "2 Rh, bonded to 3 N of the added atoms", "rise_Å": 0.76, "Bader_charge_e": [-0.04, 0.67], "change_of_Löwdin_charge_e": 0.57, "back_bonds_an_atom": {"before": 8.0, "kept": 7.0, "broken": 1.0, "new": {"Rh": 1.0}}, "kept_back_bonds": {"to": "Rh", "length_Å": [2.654, 2.896], "ICOHP_eV": [-1.35, -0.55], "ICOBI": [0.269, 0.155]}}], "broken_back_bonds_in_the_cell": 8, "the_cell's_net_and_summed_absolute_moments_μB": {"after": [4.95, 7.0], "note": "6.0 of that last sum lies on the held atoms at the slab's back, and not in the modified layer."}}, "levels_eV": {"work_function_before_and_after": {"r²SCAN+rVV10": [5.2, 5.58], "RPBE": [4.92, 5.28], "rev-vdW-DF2": [5.38, 5.7]}, "its_change": {"r²SCAN+rVV10": 0.38, "RPBE": 0.36, "rev-vdW-DF2": 0.32}}, "other_structures": {"others_that_r²SCAN+rVV10_relaxed_to_within_0.01_to_0.2_eV_a_cell": 2, "some_with_other_sites_or_bonds (which needn't be the next lowest)": [{"r²SCAN+rVV10_energy_above_this_one_eV_a_cell": 3.84, "added_atoms": "8 N bonded to 4 Rh; 2 N bonded to 3 Rh; 2 N bonded to 5 Rh. Broken bonds of the surface's own: 0."}]}, "structure": {"about": "Relaxed in r²SCAN+rVV10, in Cartesian Å, and without its 32 deepest atoms.", "cell": [[10.714, 0.0, 0.0], [0.0, 10.714, 0.0], [0.0, 0.0, 27.0]], "added": ["N 10.32 4.93 11.05", "N 5.75 5.78 11.05", "N 7.61 8.75 10.95", "N 8.46 1.96 10.95", "N 4.74 10.35 10.79", "N 0.61 0.36 10.79", "N 2.34 3.16 10.78", "N 3.01 7.56 10.78", "N 5.43 2.74 9.60", "N 10.64 7.97 9.60", "N 6.70 6.78 8.36", "N 9.37 3.94 8.36"], "others": ["Rh 6.94 7.06 10.27", "Rh 9.13 3.66 10.27", "Rh 6.46 4.37 10.07", "Rh 9.61 6.35 10.07", "Rh 1.06 4.27 10.02", "Rh 4.30 6.44 10.02", "Rh 6.34 9.72 9.98", "Rh 9.73 1.00 9.98", "Rh 1.66 1.62 9.90", "Rh 3.70 9.10 9.90", "Rh 7.04 1.58 9.81", "Rh 9.03 9.14 9.81", "Rh 1.61 6.88 9.75", "Rh 3.75 3.83 9.75", "Rh 4.28 1.11 9.73", "Rh 1.08 9.60 9.73", "Rh 8.04 5.36 7.88", "Rh 5.32 8.07 7.77", "Rh 0.04 2.64 7.77", "Rh 8.04 0.00 7.76", "Rh 2.68 0.00 7.75", "Rh 2.68 5.36 7.74", "Rh 5.36 5.38 7.70", "Rh 0.00 5.33 7.70", "Rh 5.38 2.70 7.66", "Rh 10.70 8.02 7.66", "Rh 8.02 8.04 7.64", "Rh 8.05 2.67 7.64", "Rh 2.71 8.04 7.62", "Rh 2.65 2.67 7.62", "Rh 5.37 10.68 7.61", "Rh 10.70 0.03 7.61", "Rh 4.00 1.33 5.80", "Rh 1.35 9.38 5.80", "Rh 4.01 4.03 5.79", "Rh 1.34 6.68 5.79", "Rh 4.01 6.68 5.78", "Rh 1.35 4.03 5.78", "Rh 6.70 1.33 5.78", "Rh 4.01 9.37 5.78", "Rh 9.37 9.38 5.78", "Rh 1.34 1.34 5.78", "Rh 6.69 9.40 5.77", "Rh 9.38 1.31 5.77", "Rh 6.68 4.02 5.75", "Rh 9.39 6.70 5.75", "Rh 6.70 6.70 5.72", "Rh 9.37 4.02 5.72"]}, "notes_on_the_results": {"doubts": ["It's magnetic in r²SCAN+rVV10 (7.0 μB over all atoms) but hardly or not at all in RPBE, so that may be r²SCAN's known excess of magnetism.", "Of the starting surface: In r²SCAN+rVV10 the program warned of: unconfirmed nonmagnetic state."]}, "run_times": ["r²SCAN+rVV10 relaxation of the starting surface in our DFT code, with other functionals' single points (80 atoms): 3,024 s on 16 vCPUs (AMD EPYC).", "r²SCAN+rVV10 relaxations of a gas in our DFT code, with other functionals' single points, 5 runs (1 to 4 atoms): 29 to 394 s each on 8 vCPUs (AMD EPYC, Intel Xeon).", "relaxations with the treatment undone, on the learned potential PET-MAD-S (1.6): 23 s on 32 vCPUs (AMD EPYC).", "r²SCAN+rVV10 relaxations of the surfaces that products leave behind, in our DFT code, with other functionals' single points, 2 runs (79 to 91 atoms): 1,570 to 4,233 s each on 32 vCPUs (AMD EPYC, Intel Xeon).", "basin hopping on the learned potentials PET-MAD-XS and PET-MAD-S (1.6), 2 runs (92 atoms): 2,509 to 2,620 s each on 16 vCPUs (AMD EPYC).", "random changes to structures, with no calculation: 6 s on 4 vCPUs (AMD EPYC).", "relaxations with a learned potential, and not DFT, 4 runs (92 atoms): 1 to 23 s each on one shared H100.", "r²SCAN+rVV10 relaxations of a coverage's candidates in our DFT code, with other functionals' single points, 2 runs (92 atoms): 9,063 to 9,881 s each on 32 vCPUs (Intel Xeon)."]}